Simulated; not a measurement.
{"formula": "Rb2PbO3", "space_group": "Cmc2_1", "property": "Seebeck coefficient against doping and temperature", "of": {"carriers": "holes"}, "method": {"name": "Boltzmann equation at a constant relaxation time, on r²SCAN's bands with spin–orbit coupling", "program": "The DFT code and BoltzTraP2 26.3.1", "known_error": "In our only tests with gaps over 1 eV in r²SCAN, on three oxides and TiCoSb, whose gaps reach 2.2 eV, it fell short of all 14 measured coefficients, typically by a third."}, "notes": ["BoltzTraP2 interpolated the bands from 126 k-points that symmetry leaves distinct, and misses further points near the edges by about 1 meV.", "Each mass is that of one parabolic band with as many holes and the same conductivity or Seebeck coefficient.", "While one sign of carrier conducts, the coefficient depends on how the relaxation time changes with energy, and not on its length. The second set of values has scattering in proportion to the density of states, which in doped crystals missed measurements by more, nearly always falling short, and sometimes had the wrong sign.", "Doping only moves the Fermi level in the static crystal's bands, which is crude at 10²¹ per cm³. Phonon drag and polarons are left out, and whether the crystal can be so doped or so heated isn't calculated.", "The remaining notes are on the crystal's structure and ground state.", "The gap in r²SCAN is typically 20 to 30% too narrow, by our tests."], "caution": "Some of these results are doubtful; see the notes after them.", "values": {"net_doping_per_cm3": [1e+18, 1e+19, 1e+20, 1e+21], "seebeck_coefficient_microvolt_per_K": {"300 K": [784, 585, 388, 199], "600 K": [841, 643, 444, 246], "900 K": [872, 674, 475, 276]}, "seebeck_coefficient_with_scattering_by_density_of_states_microvolt_per_K": {"300 K": [728, 530, 334, 158], "600 K": [816, 617, 419, 224], "900 K": [826, 661, 462, 265]}, "seebeck_coefficient_by_axis_microvolt_per_K": {"a": {"300 K": [760, 562, 364, 175], "600 K": [850, 652, 454, 260], "900 K": [902, 705, 507, 311]}, "b": {"300 K": [767, 569, 373, 196], "600 K": [878, 680, 482, 288], "900 K": [917, 720, 522, 324]}, "c": {"300 K": [786, 588, 390, 200], "600 K": [838, 640, 442, 242], "900 K": [867, 669, 470, 271]}}, "conductivity_over_relaxation_time_1e18_per_ohm_m_s": {"300 K": [0.0032, 0.032, 0.32, 2.9], "600 K": [0.002, 0.02, 0.2, 1.9], "900 K": [0.0014, 0.014, 0.14, 1.3]}, "conductivity_over_relaxation_time_by_axis_1e18_per_ohm_m_s": {"a": {"300 K": [0.00058, 0.0058, 0.057, 0.48], "600 K": [0.00034, 0.0034, 0.034, 0.31], "900 K": [0.00026, 0.0026, 0.026, 0.25]}, "b": {"300 K": [0.00042, 0.0042, 0.041, 0.34], "600 K": [0.00029, 0.0029, 0.029, 0.28], "900 K": [0.00025, 0.0025, 0.025, 0.24]}, "c": {"300 K": [0.0087, 0.087, 0.86, 7.9], "600 K": [0.0055, 0.055, 0.54, 5.2], "900 K": [0.0037, 0.037, 0.37, 3.5]}}, "fermi_level_below_the_valence_band_top_eV": {"300 K": [-0.18, -0.12, -0.06, 0.01], "600 K": [-0.42, -0.3, -0.18, -0.05], "900 K": [-0.67, -0.49, -0.31, -0.13]}, "conductivity_mass_in_electron_masses": {"300 K": [8.7, 8.7, 8.8, 9.7], "600 K": [14, 14, 14, 15], "900 K": [20, 20, 20, 21]}, "seebeck_mass_in_electron_masses": {"300 K": [9.5, 9.5, 9.5, 9.5], "600 K": [7.4, 7.4, 7.3, 7.0], "900 K": [6.3, 6.3, 6.2, 6.1]}, "highest_power_factor_over_relaxation_time_1e10_W_per_m_K2_s": {"300 K": 11, "600 K": 12, "900 K": 10}, "doping_at_that_power_factor_per_cm3": {"300 K": 1e+21, "600 K": 1e+21, "900 K": 1e+21}, "seebeck_coefficient_at_that_power_factor_microvolt_per_K": {"300 K": 199, "600 K": 246, "900 K": 276}, "gap_of_these_bands_eV": 1.9}, "structure": {"cell": {"a": 10.932, "b": 7.411, "c": 6.048}, "sites": [["Rb", "8b", 0.1621, 0.1428, 0], ["Pb", "4a", 0, 0.4068, 0.4739], ["O", "4a", 0, 0.139, 0.4011], ["O", "8b", 0.1295, 0.5216, 0.2341]], "relaxed_in": "r²SCAN", "starting_structure": "a measured one from the Crystallography Open Database"}, "ground_state": {"method": "r²SCAN", "program": "dft", "energy_above_hull_meV_per_atom": 0, "magnetic_order": "none"}, "notes_on_the_results": {"notes": ["The holes are so heavy that they may hop rather than move in bands, which the calculation assumes.", "The bands have a gap of 1.90 eV, against a gap of 1.89 eV without spin–orbit coupling.", "Within 0.3 eV of their top, the valence bands have maxima at Γ (one valley), at Γ (one valley, 0.06 eV lower), at the zone-boundary point k = (1, 0, 0) (one valley, in one spin–orbit branch, 0.06 eV lower), at the zone-boundary point k = (0.5, 0.5, 0.5) (2 valleys, 0.12 eV lower) and further off at other points. Here k is in the reciprocal axes of the conventional cell. Valleys with a barrier of under 15 meV between them count as one. Where the coupling parts the spins, a valley that is named for a point may lie beside it.", "At 900 K and light doping, the undoped crystal's own electrons and holes shrink the second set's values, which then hang on the gap.", "The values without an axis are for grains of all orientations side by side. It can conduct under 5% as well along b as it does at best, so the coefficient there is of little use.", "The highest power factor is sought among the dopings of 10¹⁷ to 10²¹ per cm³ that give the coefficient the carriers' own sign, and leave the Fermi level within 0.5 eV of the gap. At 300, 600 and 900 K it is still rising at one of those limits."]}, "run_times": {"this_property": ["r²SCAN+SOC single point with band energies, 2 runs (12 atoms, 36 k-points): 74 s (bands at 36 k-points) and 2.3 min (bands at 87 k-points) on 4 vCPUs (Intel Xeon 6975P-C).", "r²SCAN+SOC single point with band energies (12 atoms, 36 k-points, bands at 31 k-points): 17 s on 16 vCPUs (AMD EPYC).", "BoltzTraP2, band interpolation and Boltzmann transport (12 atoms, 24 bands, 126 irreducible k-points): 7 s on 4 vCPUs (AMD EPYC).", "BoltzTraP2, band interpolation and search for valleys (12 atoms, 24 bands, 126 irreducible k-points): 3 s on 4 vCPUs (Intel Xeon).", "Together these used 19 vCPU-minutes."]}}